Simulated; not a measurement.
{"material": "amorphous SiO₂/largely crystalline HfO₂ with an oxide layer of 75% Sm and 25% Zr", "family": "dipole layers between amorphous silica and largely crystalline hafnia", "design": {"dopant": "Zr", "codopant": "Sm", "share": 75}, "added_cations_1e14_per_cm2": {"Sm": 5.44, "Zr": 1.81}, "method": "Learned potentials made this structure. NEP89 quenched the two films, and PET-MAD relaxed them, and then, with every mass set to 25 u, melted the middle of the stack at 5000 K, held it at 3200 K for 4.5 ps, cooled it to 1400 K in 9 ps and then to 100 K, and relaxed it. r²SCAN in our DFT code at 500 eV (PAW, Γ point, dipole correction) then relaxed it for up to 12 steps, towards 0.12 eV/Å. Atoms tagged 0 stayed where the potentials put them, and those tagged 2 moved as one body. The undoped stacks' and crystalline oxides' values were calculated beforehand in our DFT code, with the same PAW files. A threshold shift is the vacuum step of a blank, which is the same stack with a layer of HfO₂, less this stack's. The learned potential is poor for open 4f shells, so it melted Y in place of Sm, and only the DFT relaxation tells the two apart. There Sm is trivalent, with its 4f electrons held in the core, so their levels are left out of the gap.", "check_against_measurements": "This method missed its check: for six elements, differences between mean shifts were 0.32 V off, where 0.25 was allowed and predicting no change gives 0.44. That supports a large change's direction, and not its size. The other quantities are unchecked. No measured shift was compared for Sm. No measured shift was compared for Zr.", "limits": "There is no silicon channel, gate metal or fixed charge, and the layer was put at the interface by hand. The potentials have no explicit long-range electrostatics. PET-MAD's energies favour large dipoles more than r²SCAN's do, so it probably exaggerates differences between layers. The slab's free faces can set its gap. The melt's height is fixed by an assumed volume for each oxide, which the added thickness mostly repeats.", "note": "This is one small glass. Its step scatters from glass to glass by 0.6 to 1.2 V, depending on the layer, so only the mean of many is a prediction. A state's shares are as our DFT code divides it among the atoms, and another division would give other shares.", "caution": "Some of these results are doubtful; see the notes after them.", "zero_of_the_shifts": "The blank only adds HfO₂ to HfO₂, which should shift nothing, yet its vacuum step lies 0.26 ± 0.05 V from that of the stack with no layer, for an unknown cause. So the zero of these shifts is unsure by about that much, and those from the blank were mostly more negative than the measured ones.", "threshold_shift_of_all_cells_V": {"mean": -0.406, "standard_error": 0.067, "cells": 128, "mean_from_the_stack_with_no_layer": -0.142}, "r2SCAN": {"vacuum_step_hafnia_less_silica_eV": -1.305, "slab_gap_eV": 3.822, "highest_filled_state_shares": {"Si": 0.01, "O": 0.95, "Hf": 0.02, "Sm": 0.02, "Zr": 0.0}, "lowest_empty_state_shares": {"Si": 0.0, "O": 0.44, "Hf": 0.56, "Sm": 0.0, "Zr": 0.0}, "threshold_shift_V": -0.536, "largest_force_left_eV_per_angstrom": 0.069, "dopants": {"Sm": {"effective_coordination_number": 5.21, "oxygen_bond_angstrom": 2.31, "share_of_its_oxygens_on_Si": 0.43, "share_of_its_oxygens_on_Hf": 0.64}, "Zr": {"effective_coordination_number": 4.78, "oxygen_bond_angstrom": 2.052, "share_of_its_oxygens_on_Si": 0.56, "share_of_its_oxygens_on_Hf": 0.22}}, "Si_O_Si_bridges": 39, "oxygens_on_one_Si": 18, "O_O_bonds": 0}, "structure_from_the_learned_potentials": {"cell_angstrom": [10.5, 10.5, 29.0], "elements": "Si O O O O Si Si O O O Si O Si O O Si Si O Si Si O O O O O O O Si O O Si O O O O O O O Si O Si Si O O Si O Si O O O O Si O O O O Si O O O Si O O Si O O Si O O Si Si Si O O O O Hf O O Hf Hf O O O O O Hf O O O O O Hf O O O Hf O O O O O O Hf O O Hf Hf Hf O O O O O Hf O O Hf Hf Hf O O Hf O O Hf O O O O Hf Hf O O Hf O Hf O Hf Hf O Hf Hf O O Sm Sm O O O O O Sm Zr O O Sm O O O O O Sm Sm Zr", "tags": "111110100100100011010101010011010011110010011010100100100001111001011011112111211211121112121122212211112122121221111112222221212122112222122222111111111111111111111", "positions_angstrom": [[0.021, 7.87, 12.52], [5.13, 6.964, 11.687], [2.097, 0.017, 12.894], [8.933, 0.669, 10.31], [9.197, 8.13, 13.422], [1.683, 9.349, 5.747], [8.974, 7.24, 9.283], [3.358, 4.165, 8.343], [4.925, 0.256, 5.504], [8.9, 8.892, 9.366], [9.61, 0.079, 5.931], [5.833, 0.377, 7.971], [4.871, 1.937, 10.806], [0.012, 7.313, 8.623], [5.95, 8.423, 5.175], [5.747, 9.278, 8.241], [7.978, 1.918, 9.87], [4.513, 0.627, 11.742], [7.364, 8.308, 6.019], [7.509, 4.74, 14.468], [2.105, 6.207, 7.59], [0.19, 3.769, 12.052], [8.967, 1.576, 5.753], [6.642, 5.719, 13.501], [4.511, 8.769, 7.296], [5.483, 8.684, 9.72], [7.072, 8.589, 7.602], [4.584, 9.181, 5.702], [8.475, 3.058, 10.939], [0.186, 6.441, 11.784], [1.116, 0.447, 8.052], [6.388, 1.714, 10.191], [8.209, 4.13, 6.443], [3.106, 8.949, 5.024], [10.403, 9.169, 11.527], [6.76, 5.576, 17.566], [4.817, 3.284, 11.668], [9.284, 1.475, 13.008], [8.014, 2.541, 6.675], [8.266, 6.064, 8.344], [9.916, 9.893, 10.13], [0.682, 6.831, 7.218], [0.907, 7.991, 6.14], [8.523, 3.893, 13.538], [4.362, 7.747, 10.5], [1.533, 2.036, 8.037], [9.262, 3.007, 12.381], [8.243, 2.182, 8.247], [3.314, 8.816, 11.139], [2.145, 10.183, 7.059], [6.48, 2.259, 6.267], [3.505, 9.983, 12.278], [10.131, 0.107, 7.489], [10.202, 5.732, 6.563], [7.166, 7.775, 19.626], [7.892, 6.78, 5.85], [8.597, 5.654, 6.794], [3.987, 2.076, 7.077], [8.492, 9.428, 5.612], [8.388, 6.872, 10.725], [1.074, 5.08, 11.644], [3.684, 6.602, 9.574], [1.642, 5.029, 10.104], [5.31, 1.259, 6.708], [0.48, 10.253, 5.053], [3.705, 1.936, 9.64], [3.064, 2.584, 8.275], [0.884, 10.368, 9.547], [4.051, 9.268, 13.674], [2.675, 5.5, 8.91], [3.492, 1.252, 16.544], [8.092, 6.315, 16.982], [3.706, 1.466, 18.149], [8.448, 3.047, 16.944], [2.017, 9.348, 22.162], [1.287, 7.837, 13.584], [6.848, 2.085, 16.413], [3.923, 5.194, 20.329], [9.016, 9.348, 22.161], [1.836, 8.027, 20.162], [3.524, 8.212, 17.643], [3.768, 9.022, 23.975], [1.67, 2.969, 19.542], [2.578, 4.424, 17.61], [7.646, 0.473, 15.437], [2.013, 1.376, 21.961], [7.783, 3.932, 18.732], [9.541, 2.984, 19.184], [6.323, 0.645, 17.898], [5.516, 4.096, 22.161], [7.08, 10.491, 20.222], [9.017, 4.1, 22.164], [8.975, 1.252, 19.855], [8.833, 10.408, 18.287], [3.766, 1.329, 23.915], [0.265, 6.581, 23.926], [3.768, 10.461, 22.444], [0.279, 5.526, 20.352], [7.267, 6.58, 23.92], [2.018, 4.1, 22.159], [0.76, 4.806, 15.5], [4.009, 8.053, 19.884], [7.325, 5.338, 20.28], [7.147, 9.309, 18.315], [0.269, 3.77, 23.974], [9.147, 5.691, 18.118], [5.516, 7.876, 23.551], [0.266, 10.463, 22.445], [5.544, 1.422, 19.585], [7.265, 3.77, 23.976], [2.009, 6.815, 18.69], [0.266, 9.024, 23.974], [9.014, 1.376, 21.964], [7.227, 2.494, 20.062], [5.419, 6.614, 19.775], [8.256, 7.942, 17.1], [4.494, 6.473, 17.953], [8.831, 10.275, 13.977], [2.139, 4.872, 19.467], [9.016, 7.876, 23.552], [9.018, 6.627, 21.967], [3.768, 6.58, 23.923], [5.516, 2.624, 23.55], [5.514, 1.375, 21.965], [0.266, 1.33, 23.917], [2.049, 1.066, 19.561], [7.265, 9.021, 23.975], [2.136, 9.415, 18.719], [5.514, 6.623, 21.967], [4.922, 1.416, 15.714], [9.016, 2.625, 23.55], [2.015, 7.877, 23.555], [10.348, 8.205, 19.614], [0.85, 1.023, 17.852], [0.267, 5.215, 22.452], [5.517, 9.346, 22.159], [3.767, 5.214, 22.45], [7.267, 1.329, 23.922], [9.099, 6.703, 19.902], [7.267, 5.212, 22.449], [2.015, 6.627, 21.97], [2.017, 2.625, 23.547], [7.268, 10.463, 22.448], [3.766, 3.771, 23.975], [8.321, 5.74, 15.484], [5.59, 9.856, 15.1], [0.769, 3.121, 17.05], [3.859, 0.428, 20.377], [2.3, 5.273, 12.711], [5.885, 3.133, 18.038], [3.86, 5.388, 14.887], [2.326, 7.758, 16.004], [0.127, 9.554, 17.573], [1.958, 6.014, 14.763], [6.408, 3.773, 15.218], [2.375, 2.172, 15.889], [4.587, 5.049, 12.788], [3.188, 10.127, 16.243], [7.038, 9.459, 13.444], [5.452, 8.813, 17.109], [0.041, 9.926, 15.228], [0.272, 0.281, 20.381], [4.662, 4.653, 16.802], [7.242, 7.508, 12.361], [1.954, 9.517, 14.631]]}, "structure_after_r2SCAN": {"cell_angstrom": [10.5, 10.5, 29.0], "elements": "Si O O O O Si Si O O O Si O Si O O Si Si O Si Si O O O O O O O Si O O Si O O O O O O O Si O Si Si O O Si O Si O O O O Si O O O O Si O O O Si O O Si O O Si O O Si Si Si O O O O Hf O O Hf Hf O O O O O Hf O O O O O Hf O O O Hf O O O O O O Hf O O Hf Hf Hf O O O O O Hf O O Hf Hf Hf O O Hf O O Hf O O O O Hf Hf O O Hf O Hf O Hf Hf O Hf Hf O O Sm Sm O O O O O Sm Zr O O Sm O O O O O Sm Sm Zr", "tags": "111110100100100011010101010011010011110010011010100100100001111001011011112111211211121112121122212211112122121221111112222221212122112222122222111111111111111111111", "positions_angstrom": [[0.062, 8.024, 12.575], [5.116, 7.026, 11.628], [2.245, 0.205, 12.63], [8.911, 0.702, 10.29], [9.237, 8.244, 13.459], [1.683, 9.349, 5.747], [9.02, 7.169, 9.321], [3.358, 4.165, 8.343], [4.925, 0.256, 5.504], [8.881, 8.826, 9.543], [9.61, 0.079, 5.931], [5.833, 0.377, 7.971], [4.924, 1.945, 10.738], [0.012, 7.313, 8.623], [5.95, 8.423, 5.175], [5.747, 9.278, 8.241], [8.022, 1.996, 9.858], [4.711, 0.536, 11.548], [7.364, 8.308, 6.019], [7.711, 5.094, 14.294], [2.105, 6.207, 7.59], [0.324, 3.955, 12.003], [8.967, 1.576, 5.753], [6.833, 6.047, 13.336], [4.511, 8.769, 7.296], [5.553, 8.665, 9.72], [7.072, 8.589, 7.602], [4.584, 9.181, 5.702], [8.591, 3.166, 10.845], [0.305, 6.651, 11.774], [1.116, 0.447, 8.052], [6.438, 1.841, 10.126], [8.209, 4.13, 6.443], [3.106, 8.949, 5.024], [10.361, 9.383, 11.639], [7.079, 6.022, 17.464], [4.816, 3.215, 11.679], [9.502, 1.724, 12.901], [8.014, 2.541, 6.675], [8.266, 6.064, 8.344], [9.902, 9.939, 10.158], [0.682, 6.831, 7.218], [0.907, 7.991, 6.14], [8.646, 4.137, 13.393], [4.355, 7.739, 10.418], [1.533, 2.036, 8.037], [9.396, 3.224, 12.276], [8.243, 2.182, 8.247], [3.281, 8.838, 10.942], [2.145, 10.183, 7.059], [6.48, 2.259, 6.267], [3.583, 10.005, 12.052], [10.131, 0.107, 7.489], [10.202, 5.732, 6.563], [7.556, 8.204, 19.355], [7.892, 6.78, 5.85], [8.597, 5.654, 6.794], [3.987, 2.076, 7.077], [8.492, 9.428, 5.612], [8.515, 6.667, 10.736], [1.18, 5.281, 11.658], [3.755, 6.583, 9.48], [1.649, 5.137, 10.099], [5.31, 1.259, 6.708], [0.48, 10.253, 5.053], [3.715, 1.926, 9.62], [3.064, 2.584, 8.275], [0.871, 10.345, 9.537], [4.128, 9.316, 13.45], [2.675, 5.5, 8.91], [3.73, 1.731, 16.216], [8.4, 6.71, 16.772], [3.99, 2.002, 17.807], [8.736, 3.432, 16.663], [2.422, 9.805, 21.886], [1.395, 8.097, 13.523], [7.141, 2.426, 16.182], [4.307, 5.606, 20.033], [9.42, 9.805, 21.884], [2.271, 8.535, 19.944], [3.887, 8.598, 17.413], [4.172, 9.479, 23.698], [2.04, 3.402, 19.309], [2.653, 4.969, 17.346], [7.88, 0.781, 15.221], [2.417, 1.832, 21.684], [8.149, 4.331, 18.494], [9.928, 3.374, 18.854], [6.605, 1.028, 17.659], [5.921, 4.553, 21.884], [7.483, 10.928, 19.957], [9.422, 4.557, 21.887], [9.379, 1.648, 19.576], [9.163, 10.833, 18.0], [4.17, 1.786, 23.638], [0.67, 7.038, 23.649], [4.172, 10.918, 22.168], [0.612, 5.917, 20.086], [7.671, 7.037, 23.644], [2.422, 4.557, 21.882], [0.822, 5.245, 15.22], [4.46, 8.479, 19.578], [7.731, 5.76, 20.032], [7.488, 9.726, 18.03], [0.674, 4.227, 23.697], [9.511, 6.084, 17.854], [5.921, 8.332, 23.274], [0.67, 10.92, 22.168], [5.965, 1.866, 19.371], [7.67, 4.227, 23.699], [2.383, 7.281, 18.523], [0.67, 9.48, 23.697], [9.419, 1.833, 21.687], [7.671, 2.915, 19.854], [5.83, 6.986, 19.441], [8.61, 8.333, 16.857], [4.8, 6.854, 17.665], [9.034, 10.503, 13.765], [2.441, 5.32, 19.257], [9.42, 8.333, 23.275], [9.422, 7.084, 21.69], [4.172, 7.037, 23.646], [5.92, 3.081, 23.274], [5.918, 1.832, 21.688], [0.67, 1.787, 23.64], [2.447, 1.52, 19.249], [7.669, 9.478, 23.698], [2.571, 9.872, 18.483], [5.919, 7.08, 21.69], [5.198, 1.892, 15.446], [9.421, 3.082, 23.273], [2.42, 8.334, 23.278], [10.761, 8.616, 19.43], [1.21, 1.405, 17.577], [0.671, 5.672, 22.175], [5.922, 9.803, 21.882], [4.172, 5.67, 22.173], [7.672, 1.786, 23.645], [9.47, 7.142, 19.636], [7.672, 5.669, 22.172], [2.42, 7.084, 21.693], [2.421, 3.082, 23.27], [7.672, 10.92, 22.171], [4.171, 4.228, 23.698], [8.533, 6.074, 15.3], [5.745, 10.25, 14.772], [0.866, 3.552, 16.802], [4.263, 0.894, 20.086], [2.437, 5.503, 12.661], [6.284, 3.498, 17.881], [4.042, 5.744, 14.787], [2.511, 8.208, 15.887], [0.495, 9.851, 17.324], [2.158, 6.392, 14.679], [6.6, 4.139, 15.043], [2.658, 2.701, 15.568], [4.769, 5.083, 12.775], [3.452, 10.607, 15.903], [7.247, 9.866, 13.113], [5.782, 9.205, 16.832], [0.251, 10.242, 14.987], [0.672, 0.711, 20.1], [4.818, 4.881, 16.66], [7.261, 7.831, 12.053], [2.141, 9.838, 14.43]]}, "notes_on_the_results": {"known_limit": "Where our DFT code holds a lanthanide's 4f shell in the core, it uses pslibrary's PAW files with an added f projector. That projector was set by agreement with VASP, so a repeat in VASP isn't wholly independent. "}, "run_times": ["melt and quench of 2 cells with the learned potential PET-MAD, 64 runs (165 atoms): 2,221 to 6,675 s each on 4 vCPUs (AMD EPYC, Intel Xeon).", "r²SCAN relaxation in our DFT code, 128 runs (165 atoms): 161 to 1,222 s each on 16 vCPUs (AMD EPYC, Intel Xeon).", "HSE06 single point in our DFT code, 4 runs (165 atoms): 526 to 1,057 s each on 16 vCPUs (AMD EPYC, Intel Xeon)."]}